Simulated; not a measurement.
{"formula": "HgC12N6H8Cl2", "space_group": "P-1", "property": "band gap under pressure", "method": {"name": "r²SCAN+rVV10, from cells of slightly less and more volume with the shape and atoms relaxed, at 0 K", "program": "dft", "known_error": "In our tests of r²SCAN on nine mostly stiff crystals without moments, the gap's dE/d ln V was on average 1.0 eV from the measured one and its dE/dP 7 meV per GPa, though a soft crystal's error per GPa can be many times that."}, "notes": ["Its molecules, chains or layers are only weakly bound to one another, so the modulus, and any slope per GPa, is rough.", "The slopes leave out spin–orbit coupling, which can change them.", "The remaining notes are on the crystal's structure and ground state.", "The gap in r²SCAN+rVV10 is typically 20 to 30% too narrow, by our tests."], "structure": {"cell": {"a": 7.257, "b": 7.483, "c": 7.353, "alpha": 114.6, "beta": 93.12, "gamma": 109.71}, "sites": [["Hg", "1a", 0, 0, 0], ["C", "2i", 0.1537, 0.5106, 0.4182], ["C", "2i", 0.3265, 0.2845, 0.662], ["C", "2i", 0.3267, 0.4756, 0.8087], ["C", "2i", 0.334, 0.5222, 0.3335], ["C", "2i", 0.5013, 0.6604, 0.8792], ["C", "2i", 0.5017, 0.7152, 0.4123], ["N", "2i", 0.0045, 0.3179, 0.3567], ["N", "2i", 0.1513, 0.6938, 0.5614], ["N", "2i", 0.3323, 0.3383, 0.1882], ["H", "2i", 0.1957, 0.4827, 0.8704], ["H", "2i", 0.1938, 0.1368, 0.6032], ["H", "2i", 0.4987, 0.8592, 0.5325], ["H", "2i", 0.507, 0.8125, 0.9953], ["Cl", "2i", 0.1409, 0.8312, 0.1526]], "relaxed_in": "r²SCAN+rVV10", "starting_structure": "a measured one from the Crystallography Open Database"}, "values": {"gap_slope_with_pressure_meV_per_GPa": -109, "gap_slope_with_log_volume_eV": 1.38, "least_direct_gap_slope_with_log_volume_eV": 1.38, "hydrostatic_bulk_modulus_GPa": 12.7}, "ground_state": {"method": "r²SCAN+rVV10", "program": "dft", "energy_above_hull_meV_per_atom": 347, "band_gap_eV": 1.35, "band_gap_with_spin_orbit_eV": 1.33, "magnetic_order": "none"}, "notes_on_the_results": {"notes": ["With 2% less and more volume (steps of 0.02 in ln V), and the shape and atoms relaxed, the pressure changes by +0.27 and −0.23 GPa, which is a bulk modulus of 12.7 GPa. Each 1% of volume changes a by 0.00%, b by 0.48% and c by 0.56%, and the angles too.", "The r²SCAN+rVV10 gap changes by −29 meV when squeezed and by +27 meV when stretched, so dE/d ln V is 1.38 eV and dE/dP is −109.4 meV per GPa.", "The gap stays direct, so the least direct gap has nearly the same slope.", "The remaining notes are on the crystal's structure and ground state.", "Its volume ends 7% smaller and its cell's c ends 6% shorter than in the measured structure from which it began. The calculation leaves out thermal and zero-point expansion."]}, "run_times": {"this_property": ["r²SCAN+rVV10 relaxation in a fixed cell, 11 runs (29 atoms, 5×5×5 k-mesh): from 18 s (1 step) to 80 s (8 steps) on 16 vCPUs (Intel Xeon), summing to 8.8 min.", "r²SCAN+rVV10 single point with band energies, 3 runs (29 atoms, 36 k-points, bands at 37 k-points): 6 to 10 s each on 16 vCPUs, summing to 23 s.", "Together these used 2.4 vCPU-hours."]}}